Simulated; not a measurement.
{"formula": "MgHfGa", "space_group": "P6_3/mmc", "property": "orbital make-up of the electronic states", "method": {"name": "r²SCAN, with Löwdin's projections of the states", "program": "our DFT code", "known_error": "In our tests on 61 crystals, our DFT code and VASP agreed within 0.05 eV on a centre and 1 point on a share nine times in ten, but another choice of orbitals often changes a share by 10 to 60% of itself, and typically moves a centre by 0.1 eV, or by 0.3 for an early metal's d and 0.7 for a metal's p."}, "notes": ["Our DFT code projects the states on free atoms' orbitals, made orthogonal by Löwdin's method, and our own script averages over energy, so counts and shares are approximate.", "A shell's centre is the mean energy of the middle 80% of its filled states, over all its element's atoms, and its marks are the means around their 10% and 90% points. Its count includes its share of the bonds, so a formally empty shell has one too.", "Energies are from the Fermi level, and states are counted down to −17 eV. A shell may have gaps between its marks, so its centre is a mean and needn't be a level. Weight in a distant band can pull a mark far out, and the centre too.", "Densities of states are of both spins, and are converged to about 5%, except beside narrow peaks and in dips. Those at the Fermi level are averaged over about 0.1 eV, so beside a steep edge they take in its tail.", "The rest of the states lies in shells that aren't named, such as most elements' outer s, or in no orbital, as between the atoms. Most metals' empty p shells aren't projected on, so their neighbours' counts and shares take in part of that weight.", "These states are calculated without spin–orbit coupling, which would split Hf 5d."], "structure": {"cell": {"a": 4.55, "c": 6.199}, "sites": [["Mg", "2c", "1/3", "2/3", 0.25], ["Hf", "2a", 0, 0, 0], ["Ga", "2d", "1/3", "2/3", 0.75]], "relaxed_in": "r²SCAN", "starting_structure": "a calculated one from the Alexandria database"}, "values": {"filled_shells": {"Hf 5d": {"electrons_per_atom": 3.3, "centre_eV": -2.04, "lower_mark_eV": -5.5, "upper_mark_eV": -0.5}, "Ga 4s": {"electrons_per_atom": 1.3, "centre_eV": -7.02, "lower_mark_eV": -8.6, "upper_mark_eV": -3.6}, "Ga 4p": {"electrons_per_atom": 3.0, "centre_eV": -2.71, "lower_mark_eV": -5.4, "upper_mark_eV": -1.1}}, "states_at_the_fermi_level_per_eV_per_atom": 0.29, "mean_states_per_eV_per_atom_in_ranges_from_the_fermi_level": {"−1.5 to 0 eV": 0.52, "−0.3 to 0 eV": 0.29, "0 to 0.3 eV": 0.28, "0 to 1.5 eV": 0.61}, "shares_at_the_fermi_level_percent": {"Hf 5d": 82, "Ga 4p": 8, "the rest": 10}, "states_at_the_fermi_level_per_eV_per_atom_of_its_element": {"Hf 5d": 0.71, "Ga 4s": 0.004, "Ga 4p": 0.071}}, "ground_state": {"method": "r²SCAN", "program": "our DFT code", "energy_above_hull_meV_per_atom": 132, "magnetic_order": "none"}, "notes_on_the_results": {"notes": ["Within 1.5 eV of the Fermi level the density of states, per eV and atom and averaged over about 0.1 eV, is highest (1.08) at +0.90 eV. Within 1.5 eV of the Fermi level it is lowest (0.27) at +0.05 eV."]}, "run_times": {"this_property": ["Our DFT code, r²SCAN single point with density of states (6 atoms, 486 k-points, 3,179-point k-mesh for the density of states): 60 s on 4 vCPUs (Intel Xeon)."]}}